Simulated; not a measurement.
{"formula": "BaCa3Zn", "space_group": "P2_1/m", "property": "magnetic ground state among collinear orders", "method": {"name": "r²SCAN", "program": "dft", "known_error": "On metals with no moment on V to Ni or in an f shell in our tests, it told rightly whether a magnet has a net moment or is an antiferromagnet in 4 of 7, gave moments to 7 of 18 that have no magnetic order, and made weak magnets' moments several times too large. Its competing phases and elements may have used any of our builds. Put on one zero, their energies agreed within 0.13 meV per atom in nine of ten, but about one magnetic run in fifty ended in another state."}, "notes": ["The moments are spins alone, and a site's is that within a sphere whose radius is about 0.4 of its atom's shortest bond."], "caution": "Some of these results are doubtful; see the notes after them.", "structure": {"cell": {"a": 9.857, "b": 4.223, "c": 10.901, "beta": 110.86}, "sites": [["Ba", "2e", 0.1675, 0.25, 0.4357], ["Ca", "2e", 0.219, 0.25, 0.8356], ["Ca", "2e", 0.5001, 0.25, 0.2534], ["Ca", "2e", 0.8386, 0.25, 0.8941], ["Zn", "2e", 0.562, 0.25, 0.9788]], "relaxed_in": "r²SCAN", "starting_structure": "a calculated one from the Alexandria database"}, "values": {"magnetic_order": "antiferromagnetic", "kind_of_order_is_decided_in_this_method": true, "net_moment_μB_per_formula_unit": 0.0, "site_moments_μB": {"Ba": [0.1, -0.1]}}, "ground_state": {"method": "r²SCAN", "program": "dft", "energy_above_hull_meV_per_atom": 43}, "notes_on_the_results": {"notes": ["By their coarse meshes of k-points, the list's energies can be several meV off.", "Spins are parallel out to 4.54 Å, and opposed in all of the Ba–Ba pairs at 6.55 Å and in none at 7.50 Å. The spins form alternating (102) layers, 3.9 Å apart. Only some starts reach its moments, and DFT often gives such a metal moments that the real one lacks, so this one's may not be real.", "This is the lowest state found from seven collinear starts. The list's distances and energies, per Ba, are from rougher runs with fewer k-points, on the structure relaxed from parallel spins. With the two compared states relaxed and with the full k-points, this state lies 13.5 meV per Ba below parallel spins."]}}